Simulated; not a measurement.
{"formula": "C11H12O5S", "space_group": "P-1", "property": "refractive index and optical absorption", "method": {"name": "r²SCAN+rVV10 by independent particles, moved to HSE06's gap, without excitons, local fields, phonons or spin–orbit coupling", "program": "dft", "known_error": "In our tests on three crystals of molecules or rare-gas atoms the refractive index was 6 to 9% too high, partly because their relaxed cells are denser than the measured ones."}, "notes": ["Local fields, which are strong in a molecule or a molecular ion, would lower the index most along its bonds, and can halve the birefringence, though they hardly changed a carbonate's.", "The onsets rest on HSE06's gap, which is too narrow in such crystals, and leave out excitons, which lower a real edge and so take back much of that error, or reverse it. In our two tests, that gap lay 0.3 and 0.4 eV above the measured edge of absorption.", "Coordinates of k are in the reciprocal axes of the conventional cell.", "The remaining notes are on the crystal's structure and ground state.", "In a crystal of molecules, the gap in r²SCAN+rVV10 was typically 35 to 45% narrower than by G₀W₀ in our tests."], "values": {"refractive_index_at_long_wavelengths": 1.72, "electronic_permittivity": 2.95, "refractive_index_at_589_nm": 1.75, "refractive_index_at_589_nm_by_polarisation": {"at 57° from a": 1.58, "at 35° from a": 1.78, "at 31° from c": 1.88}, "birefringence_at_long_wavelengths": 0.259, "birefringence_at_589_nm": 0.296, "abbe_number": 27, "onset_of_direct_absorption_at_1_per_μm_eV": 4.31, "onset_above_band_gap_eV": 0.2, "onset_of_direct_absorption_at_10_per_μm_eV": 4.7, "direct_absorption_at_589_nm_per_μm": 0, "efficiency_of_an_ideal_solar_cell_0.5_μm_thick_by_direct_absorption_percent": 0.0}, "structure": {"cell": {"a": 5.074, "b": 10.367, "c": 10.84, "alpha": 97.56, "beta": 102.26, "gamma": 101.93}, "sites": [["C", "2i", 0.0345, 0.2025, 0.4239], ["C", "2i", 0.0449, 0.7199, 0.6816], ["C", "2i", 0.1232, 0.5051, 0.8255], ["C", "2i", 0.1292, 0.0518, 0.869], ["C", "2i", 0.1579, 0.4059, 0.8972], ["C", "2i", 0.2078, 0.883, 0.5437], ["C", "2i", 0.2121, 0.6234, 0.6452], ["C", "2i", 0.2545, 0.5199, 0.7256], ["C", "2i", 0.3284, 0.323, 0.8697], ["C", "2i", 0.4255, 0.4356, 0.6993], ["C", "2i", 0.463, 0.3366, 0.7711], ["H", "2i", -0.0083, 0.5705, 0.8467], ["H", "2i", 0.0791, 0.9317, 0.1415], ["H", "2i", 0.0514, 0.3902, 0.9724], ["H", "2i", 0.144, 0.3325, 0.296], ["H", "2i", 0.1641, 0.2697, 0.5108], ["H", "2i", 0.1588, 0.1358, 0.3927], ["H", "2i", 0.154, 0.9699, 0.9208], ["H", "2i", 0.1691, 0.786, 0.7716], ["H", "2i", 0.1825, 0.0336, 0.7771], ["H", "2i", 0.3413, 0.9501, 0.4062], ["H", "2i", 0.4041, 0.7289, 0.2488], ["H", "2i", 0.4736, 0.5527, 0.3787], ["O", "2i", 0.1746, 0.8863, 0.4206], ["O", "2i", 0.2975, 0.2315, 0.0819], ["O", "2i", 0.3124, 0.6306, 0.5526], ["O", "2i", 0.3507, 0.8228, 0.0318], ["O", "2i", 0.4146, 0.9499, 0.6264], ["S", "2i", 0.372, 0.1964, 0.9625]], "relaxed_in": "r²SCAN+rVV10", "starting_structure": "a measured one from the Crystallography Open Database"}, "ground_state": {"method": "r²SCAN+rVV10", "program": "dft", "energy_above_hull_meV_per_atom": 195, "magnetic_order": "none"}, "notes_on_the_results": {"notes": ["Every transition is moved up by 0.97 eV, which makes the least direct gap 4.11 eV, as in HSE06. That is also its band gap.", "The transition across r²SCAN+rVV10's least direct gap, at the zone-boundary point k = (0.5, 0, −0.5), is weak: its Kane energy 2|p|²/m is 0.01 eV, as a mean over polarisations. The first transition at that point whose mean Kane energy is 1 eV or more lies 0.76 eV higher.", "Some polarisation reaches 1 per μm at 4.30 eV, and at 4.85 eV all of them do, a spread of 0.55 eV. The first polarisation lies at 35° from c and the last at 60° from a, 86° apart.", "Up to 11 eV, the mean ε₂, smoothed by 0.1 eV, has peaks of 2.9 at 5.0 eV, 2.8 at 6.3 eV, 1.3 at 8.4 eV and 1.9 at 9.4 eV.", "The remaining notes are on the crystal's structure and ground state.", "Its volume ends 5% smaller than in the measured structure from which it began. The calculation leaves out thermal and zero-point expansion."]}, "run_times": {"this_property": ["HSE06 single point with band energies (58 atoms, 12 k-points, bands at 4 k-points): 23 s on 16 vCPUs (Intel Xeon).", "r²SCAN+rVV10 single point with independent-particle optics (58 atoms, 40 k-points, 20-point k-mesh for the optics, 226 bands, k·p interpolation between the k-points): 1.7 min on 16 vCPUs (Intel Xeon).", "r²SCAN+rVV10 single point with independent-particle optics (58 atoms, 40 k-points, 1 k-point for the optics, 80 empty bands): 47 s on 16 vCPUs (Intel Xeon).", "Together these used 46 vCPU-minutes."]}}